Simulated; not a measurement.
{"formula": "GeOF2", "space_group": "Pnna", "property": "band gap under pressure", "method": {"name": "r²SCAN+rVV10, from cells of slightly less and more volume with the shape and atoms relaxed, at 0 K", "program": "dft", "known_error": "In our tests of r²SCAN on nine mostly stiff crystals without moments, the gap's dE/d ln V was on average 1.0 eV from the measured one and its dE/dP 7 meV per GPa, though a soft crystal's error per GPa can be many times that."}, "notes": ["Its molecules, chains or layers are only weakly bound to one another, so the modulus, and any slope per GPa, is rough.", "The remaining notes are on the crystal's structure and ground state.", "The gap of a halide in r²SCAN+rVV10 is typically 25 to 35% too narrow, by our tests."], "caution": "The crystal's structure or ground state is in some doubt; see the notes after the results.", "structure": {"cell": {"a": 4.256, "b": 4.55, "c": 11.732}, "sites": [["Ge", "4c", 0.25, 0, 0.1655], ["O", "4d", 0.0433, 0.25, 0.25], ["F", "8e", -0.0048, 0.6994, 0.4148]], "relaxed_in": "r²SCAN+rVV10", "starting_structure": "a calculated one from the Alexandria database"}, "values": {"gap_slope_with_pressure_meV_per_GPa": -204, "gap_slope_with_log_volume_eV": 1.82, "least_direct_gap_slope_with_log_volume_eV": 1.82, "hydrostatic_bulk_modulus_GPa": 8.9}, "ground_state": {"method": "r²SCAN+rVV10", "program": "dft", "energy_above_hull_meV_per_atom": 91, "band_gap_eV": 4.82, "magnetic_order": "none"}, "notes_on_the_results": {"notes": ["With 2% less and more volume (steps of 0.02 in ln V), and the shape and atoms relaxed, the pressure changes by +0.19 and −0.17 GPa, which is a bulk modulus of 8.9 GPa. Each 1% of volume changes a by 0.45%, b by 0.38% and c by 0.17%.", "The r²SCAN+rVV10 gap changes by −37 meV when squeezed and by +36 meV when stretched, so dE/d ln V is 1.82 eV and dE/dP is −204.2 meV per GPa.", "The gap stays direct, so the least direct gap has nearly the same slope.", "The remaining notes are on the crystal's structure and ground state.", "Another structure of this formula, one from our own calculations in space group P2_1/c, whose strongest bonds, judged by their lengths, form layers, lies 82 meV per atom below the crystal."]}, "run_times": {"this_property": ["r²SCAN+rVV10 relaxation in a fixed cell, 8 runs (16 atoms, 160 k-points): from 9 s (1 step) to 16 s (5 steps) on 16 vCPUs (AMD EPYC), summing to 90 s.", "r²SCAN+rVV10 single point with band energies, 3 runs (16 atoms, bands at 36 k-points): from 6 s to 7 s (both of those: 36 k-points) on 16 vCPUs (AMD EPYC), summing to 20 s.", "Together these used 29 vCPU-minutes."]}}